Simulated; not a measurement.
{"formula": "Y3AgAu2In3", "space_group": "P-62m", "property": "surface energy and work function", "of": {"face": "(1 0 -1 0)", "termination": "half a plane of YAgIn, with In at 1.75 Å beneath it as cut"}, "method": {"name": "r²SCAN on a slab", "program": "dft", "known_error": "In our r²SCAN tests, work functions were 0.2 eV too low on average and up to 0.7 (37 faces of 16 crystals), and five elements' mean surface energies within 21% of measurement; compounds' are untested."}, "notes": ["The surface stress is rough: in our test on one face of a metal, it went from 0.8 to 1.9 N/m with the mesh and the thickness.", "The cut leaves half of one plane on each side, and a face that ends in a whole plane can have very different values.", "The cut breaks 13.1 Y–In (3.40 Å), 6.5 Ag–In (2.82 Å), 6.5 In–In (3.50 Å), 6.5 Y–Ag (3.17 Å), 6.5 Y–Au (3.07 Å) and 3.3 Au–In (2.92 Å) bonds per nm², for the two new faces together.", "The slab is bare and stoichiometric. A learned potential (PET-OMat) chose its cut and starting positions, from which r²SCAN relaxed it. A reconstruction may have been missed, and no other thickness was tried.", "The values leave out spin–orbit coupling."], "structure": {"cell": {"a": 7.769, "c": 3.934}, "sites": [["Y", "3f", 0.4079, 0, 0], ["Ag", "1a", 0, 0, 0], ["Au", "2d", "1/3", "2/3", 0.5], ["In", "3g", 0.7398, 0, 0.5]], "relaxed_in": "r²SCAN", "starting_structure": "a calculated one from the Open Quantum Materials Database", "slab": {"atoms": 36, "thickness_A": 13.5, "surface_cell": {"a": 3.93, "b": 15.54, "gamma": 90.0}}}, "values": {"surface_energy_J_per_m2": 1.27, "work_function_eV": 3.93, "tensile_surface_stress_averaged_over_directions_N_per_m": 1.2, "outer_atoms_move_out_from_slab_middle_A": {"In": 0.28, "Y": -0.29, "Ag": -0.11}}, "ground_state": {"method": "r²SCAN", "program": "dft", "energy_above_hull_meV_per_atom": 0, "magnetic_order": "none"}, "notes_on_the_results": {"notes": ["Another cut of this face gives 1.26 J/m², as the mean of its two sides."]}, "run_times": {"this_property": ["The learned potential PET-OMat, first guess at the structure, which DFT may not use (9 atoms): 12 s on 4 vCPUs (AMD EPYC).", "The learned potential PET-OMat, screening and relaxations of candidate slabs, 3 runs (at most 112 atoms): from 29 s (1 face) to 3.6 min (11 faces) on 16 vCPUs (AMD EPYC), summing to 4.9 min.", "r²SCAN relaxation in a fixed cell, 4 runs (cell with vacuum): from 39 s (27 atoms, 25 k-points, 4 steps) to 2.8 min (36 atoms, 25 k-points, 5 steps) on 16 vCPUs (Intel Xeon), summing to 6.8 min.", "r²SCAN single point, 5 runs: from 28 s (27 atoms, 49 k-points, cell with vacuum) to 1.7 min (36 atoms, 56 k-points, cell with vacuum) on 16 vCPUs, summing to 5.2 min.", "r²SCAN single point, 3 runs (9 atoms): from 35 s (833 k-points) to 2.9 min (1,176 k-points) on 4 vCPUs (Intel Xeon), summing to 6.1 min.", "Together these used 4.9 vCPU-hours.", "These runs were for 4 cuts of its faces together."]}}